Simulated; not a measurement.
{"formula": "ZnSiO3", "space_group": "C2/c", "property": "refractive index and optical absorption", "method": {"name": "r²SCAN by independent particles, moved to HSE06's gap, without excitons, local fields, phonons or spin–orbit coupling", "program": "dft", "known_error": "In our tests on 54 crystals with direct gaps over 1.2 eV, it missed the refractive index measured below the gap by 3% on average, while Abbe numbers were about a quarter too high, and absorption near the edge was often only half the measured."}, "notes": ["The remaining notes are on the crystal's structure and ground state.", "The measured crystal that matches it was made under high pressure, and may be only metastable at normal pressure.", "The gap in r²SCAN is typically 20 to 30% too narrow, by our tests."], "values": {"refractive_index_at_long_wavelengths": 1.69, "electronic_permittivity": 2.86, "refractive_index_at_589_nm": 1.71, "refractive_index_at_589_nm_by_polarisation": {"at 4° from a": 1.69, "along b": 1.7, "nearly perpendicular to the ab plane": 1.73}, "birefringence_at_long_wavelengths": 0.04, "birefringence_at_589_nm": 0.042, "abbe_number": 67, "onset_of_direct_absorption_at_1_per_μm_eV": 6.12, "onset_above_band_gap_eV": 0.57, "onset_of_direct_absorption_at_10_per_μm_eV": 7.24, "direct_absorption_at_589_nm_per_μm": 0, "efficiency_of_an_ideal_solar_cell_0.5_μm_thick_by_direct_absorption_percent": 0.0}, "measured": ["Measured on ZnSiO3 (amorphous): refractive index 1.65 (at 589 nm)."], "structure": {"cell": {"a": 9.8, "b": 9.205, "c": 5.294, "beta": 111.73}, "sites": [["Zn", "4e", 0, 0.109, 0.25], ["Zn", "4e", 0, 0.7661, 0.25], ["Si", "8f", 0.1976, 0.4154, 0.2334], ["O", "8f", 0.1207, 0.2606, 0.1253], ["O", "8f", 0.1231, 0.0865, 0.644], ["O", "8f", 0.1448, 0.4735, 0.4737]], "relaxed_in": "r²SCAN", "starting_structure": "a measured one from the Crystallography Open Database"}, "ground_state": {"method": "r²SCAN", "program": "dft", "energy_above_hull_meV_per_atom": 28, "magnetic_order": "none"}, "notes_on_the_results": {"notes": ["Every transition is moved up by 1.36 eV, which makes the least direct gap 5.70 eV, as in HSE06. The band gap in HSE06 is 5.55 eV, and without phonons nothing is absorbed between the two.", "The transition across r²SCAN's least direct gap, at Γ, is forbidden or nearly so: its Kane energy 2|p|²/m is under 0.01 eV. The first transition at that point whose mean Kane energy is 1 eV or more lies 0.66 eV higher.", "Direct absorption that is under 1 per μm, but can still matter in a thick piece, begins at the least direct gap of 5.70 eV.", "Some polarisation reaches 1 per μm at 6.04 eV, and at 6.35 eV all of them do, a spread of 0.31 eV.", "Up to 13 eV, the mean ε₂, smoothed, has a peak of 3.3 at 11.1 eV.", "The onsets share the error of HSE06's gap. In our tests on crystals other than halides to which it gave 4 to 6 eV, HSE06 missed 14 measured band gaps by 0.4 eV on average, nearly always too narrow, and 28 edges of absorption by as much, either way."]}, "run_times": {"this_property": ["HSE06 single point with band energies (20 atoms, 24 k-points, bands at 1 k-point): 49 s on 16 vCPUs (AMD EPYC).", "r²SCAN single point with independent-particle optics, 2 runs (20 atoms, 75 k-points): 9 s (1 k-point for the optics, 32 empty bands) and 3.5 min (52 empty bands) on 4 vCPUs (AMD EPYC).", "Together these used 28 vCPU-minutes."]}}